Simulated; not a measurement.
{"formula": "NaZnSiO3(OH)", "space_group": "P2_12_12_1", "property": "Seebeck coefficient against doping and temperature", "of": {"carriers": "holes"}, "method": {"name": "Boltzmann equation at a constant relaxation time, on HSE06's bands with spin–orbit coupling, as our own script fitted them to its levels and r²SCAN's", "program": "The DFT code and BoltzTraP2 26.3.1", "known_error": "In our only tests with gaps over 1 eV in r²SCAN, on three oxides and TiCoSb, whose gaps reach 2.2 eV, it fell short of all 14 measured coefficients, typically by a third. Our checks add no k-points between the lines that a note describes, so a value can occasionally be off by several times what they show, above all where many bands cross near an edge, as in a supercell."}, "notes": ["Each mass is that of one parabolic band with as many holes and the same conductivity or Seebeck coefficient.", "The values without an axis are for grains of all orientations side by side.", "While one sign of carrier conducts, the coefficient depends on how the relaxation time changes with energy, and not on its length. The second set of values has scattering in proportion to the density of states, which in doped crystals missed measurements by more, nearly always falling short, and sometimes had the wrong sign.", "Doping only moves the Fermi level in the static crystal's bands, which is crude at 10²¹ per cm³. Phonon drag and polarons are left out, and whether the crystal can be so doped or so heated isn't calculated.", "The remaining notes are on the crystal's structure and ground state.", "The gap in r²SCAN is typically 20 to 30% too narrow, by our tests."], "caution": "Some of these results are doubtful; see the notes after them.", "structure": {"cell": {"a": 5.143, "b": 7.648, "c": 9.359}, "sites": [["Na", "4a", 0.0263, 0.2085, 0.3342], ["Zn", "4a", 0.0224, 0.1102, 0.9897], ["H", "4a", 0.0252, 0.2815, 0.6232], ["Si", "4a", 0.0111, 0.4853, 0.8386], ["O", "4a", 0.0815, 0.9625, 0.8263], ["O", "4a", 0.107, 0.1683, 0.5912], ["O", "4a", 0.1321, 0.832, 0.5691], ["O", "4a", 0.1752, 0.5187, 0.3501]], "relaxed_in": "r²SCAN", "starting_structure": "a calculated one from the Materials Project"}, "values": {"net_doping_per_cm3": [1e+18, 1e+19, 1e+20, 1e+21], "seebeck_coefficient_microvolt_per_K": {"300 K": [705, 507, 315, 144], "600 K": [793, 594, 396, 203], "900 K": [831, 632, 434, 237]}, "seebeck_coefficient_with_scattering_by_density_of_states_microvolt_per_K": {"300 K": [598, 401, 211, 83], "600 K": [725, 527, 331, 154], "900 K": [783, 584, 387, 196]}, "seebeck_coefficient_by_axis_microvolt_per_K": {"a": {"300 K": [736, 538, 343, 159], "600 K": [817, 619, 421, 226], "900 K": [855, 657, 459, 262]}, "b": {"300 K": [670, 473, 281, 119], "600 K": [774, 576, 379, 191], "900 K": [824, 626, 428, 234]}, "c": {"300 K": [717, 519, 326, 151], "600 K": [793, 595, 397, 200], "900 K": [825, 627, 428, 230]}}, "conductivity_over_relaxation_time_1e18_per_ohm_m_s": {"300 K": [0.0091, 0.09, 0.88, 7.6], "600 K": [0.0067, 0.067, 0.66, 6.2], "900 K": [0.0054, 0.054, 0.54, 5.1]}, "conductivity_over_relaxation_time_by_axis_1e18_per_ohm_m_s": {"a": {"300 K": [0.0039, 0.039, 0.4, 3.9], "600 K": [0.0036, 0.036, 0.36, 3.5], "900 K": [0.0033, 0.033, 0.32, 3.2]}, "b": {"300 K": [0.0087, 0.086, 0.82, 5.8], "600 K": [0.0051, 0.051, 0.5, 4.4], "900 K": [0.0039, 0.039, 0.39, 3.6]}, "c": {"300 K": [0.015, 0.15, 1.4, 13], "600 K": [0.011, 0.11, 1.1, 11], "900 K": [0.009, 0.09, 0.9, 8.5]}}, "fermi_level_below_the_valence_band_top_eV": {"300 K": [-0.14, -0.08, -0.02, 0.06], "600 K": [-0.35, -0.23, -0.11, 0.02], "900 K": [-0.58, -0.41, -0.23, -0.04]}, "conductivity_mass_in_electron_masses": {"300 K": [3.1, 3.1, 3.2, 3.7], "600 K": [4.2, 4.2, 4.2, 4.6], "900 K": [5.2, 5.2, 5.3, 5.5]}, "seebeck_mass_in_electron_masses": {"300 K": [5.1, 5.2, 5.3, 5.8], "600 K": [5.1, 5.1, 5.1, 4.9], "900 K": [4.5, 4.5, 4.5, 4.4]}, "highest_power_factor_over_relaxation_time_1e10_W_per_m_K2_s": {"300 K": 16, "600 K": 25, "900 K": 29}, "doping_at_that_power_factor_per_cm3": {"300 K": 8e+20, "600 K": 1e+21, "900 K": 1e+21}, "seebeck_coefficient_at_that_power_factor_microvolt_per_K": {"300 K": 158, "600 K": 203, "900 K": 237}, "gap_of_these_bands_eV": 5.38}, "ground_state": {"method": "r²SCAN", "program": "dft", "energy_above_hull_meV_per_atom": 0, "magnetic_order": "none"}, "notes_on_the_results": {"notes": ["The bands are r²SCAN's, corrected by a fit to HSE06's own levels at 38 k-points. Near the edges the fit misses a point that is left out of it by about 4 meV, on average.", "The bands have a gap of 5.38 eV, against a gap of 4.10 eV in r²SCAN with spin–orbit coupling.", "Within 0.3 eV of their top, the valence bands have maxima at Γ (one valley), at a point near k = (0.4, 0.17, 0) (one valley, in one spin–orbit branch, 0.04 eV lower), at the zone-boundary point k = (0.5, 0.5, 0) (one valley, shared by 3 bands of one spin, 0.05 eV lower), at a point near k = (0.33, 0, 0) (2 valleys, in one spin–orbit branch, 0.08 eV lower) and further off at other points. Here k is in the reciprocal axes of the conventional cell. Valleys with a barrier of under 15 meV between them count as one. Where the coupling parts the spins, a valley that is named for a point may lie beside it. Where two bands cross, the interpolation can make the crossing look like a valley.", "The sums count the calculated bands' states within 1.2 eV of the band edges, with BoltzTraP2's limit on the Fermi function's argument (fd._FD_XMAX) set to 60. For the second set, our script finds the mean squared velocity at each energy in bins of 0.005 meV, on up to eight randomly shifted k-meshes.", "BoltzTraP2 interpolated the bands from 359 k-points that symmetry leaves distinct, and misses further points near the edges by about 1 meV. The crystal's lattice planes lie up to 9.4 Å apart, so each k-point near a band edge was put on a line of 12 across the zone, at right angles to those planes. As a check, the sums were repeated with lines of half as many, and with a Fourier series that is smoother from one line to the next, each time with other random shifts. That changes the given tables of Seebeck coefficients and conductivities by 4% or less, with a coefficient's size taken as at least 86 μV/K and at most 500.", "The highest power factor is sought among the dopings of 10¹⁷ to 10²¹ per cm³ that give the coefficient the carriers' own sign, and leave the Fermi level within 0.5 eV of the gap. At 600 and 900 K it is still rising at one of those limits."]}, "run_times": {"this_property": ["r²SCAN+SOC single point with band energies, 5 runs (32 atoms, 45 k-points): from 50 s (bands at 8 k-points) to 1.8 min (bands at 47 k-points) on 16 vCPUs (Intel Xeon), summing to 5.8 min.", "Gaussian-process model of a hybrid's correction to the bands, 3 runs: 1 to 2 s each on 4 vCPUs (AMD EPYC), summing to 4 s.", "HSE06+SOC single point with band energies, 5 runs (32 atoms, 18 k-points, bands at 6 k-points, light settings): 2.2 to 3.7 min each on 32 vCPUs (Intel Xeon), summing to 15 min.", "r²SCAN+SOC single point with band energies, 4 runs (32 atoms, 45 k-points): from 2.6 min to 3.8 min (both of those: bands at 63 k-points) on 16 vCPUs (Intel Xeon), summing to 13 min.", "BoltzTraP2, band interpolation and Boltzmann transport, 3 runs (32 atoms, 32 bands): from 35 s (359 irreducible k-points) to 39 s (221 irreducible k-points) on 4 vCPUs (AMD EPYC), summing to 1.8 min.", "BoltzTraP2, band interpolation and search for valleys (32 atoms, 32 bands, 114 irreducible k-points): 4 s on 4 vCPUs (AMD EPYC).", "Together these used 13 vCPU-hours."]}}